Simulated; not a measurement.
{"material": "amorphous SiO₂/largely crystalline HfO₂ with an oxide layer of 50% Ba and 50% Pa", "family": "dipole layers between amorphous silica and largely crystalline hafnia", "design": {"dopant": "Ba", "codopant": "Pa", "share": 50}, "added_cations_1e14_per_cm2": {"Ba": 3.63, "Pa": 3.63}, "method": "Learned potentials made this structure. NEP89 quenched the two films, and PET-MAD relaxed them, and then, with every mass set to 25 u, melted the middle of the stack at 5000 K, held it at 3200 K for 4.5 ps, cooled it to 1400 K in 9 ps and then to 100 K, and relaxed it. r²SCAN at 500 eV (PAW, Γ point, dipole correction) then relaxed it for up to 12 steps, towards 0.12 eV/Å. Atoms tagged 0 stayed where the potentials put them, and those tagged 2 moved as one body. The undoped stacks' and crystalline oxides' values were calculated beforehand in the DFT code, with the same PAW files. A threshold shift is the vacuum step of a blank, which is the same stack with a layer of HfO₂, less this stack's.", "check_against_measurements": "This method missed its check: for six elements, differences between mean shifts were 0.32 V off, where 0.25 was allowed and predicting no change gives 0.44. That supports a large change's direction, and not its size. The other quantities are unchecked. No measured shift was compared for Ba. No measured shift was compared for Pa.", "limits": "There is no silicon channel, gate metal or fixed charge, and the layer was put at the interface by hand. The potentials have no explicit long-range electrostatics. PET-MAD's energies favour large dipoles more than r²SCAN's do, so it probably exaggerates differences between layers. The slab's free faces can set its gap. The melt's height is fixed by an assumed volume for each oxide, which the added thickness mostly repeats.", "note": "This is one small glass. Its step scatters from glass to glass by 0.6 to 1.2 V, depending on the layer, so only the mean of many is a prediction. A state's shares are as the DFT code divides it among the atoms, and another division would give other shares.", "zero_of_the_shifts": "The blank only adds HfO₂ to HfO₂, which should shift nothing, yet its vacuum step lies 0.26 ± 0.05 V from that of the stack with no layer, for an unknown cause. So the zero of these shifts is unsure by about that much, and those from the blank were mostly more negative than the measured ones.", "threshold_shift_of_all_cells_V": {"mean": -0.665, "standard_error": 0.073, "cells": 128, "mean_from_the_stack_with_no_layer": -0.401}, "r2SCAN": {"vacuum_step_hafnia_less_silica_eV": -1.218, "slab_gap_eV": 3.44, "highest_filled_state_shares": {"O": 0.9, "Si": 0.01, "Hf": 0.01, "Pa": 0.06, "Ba": 0.02}, "lowest_empty_state_shares": {"O": 0.1, "Si": 0.0, "Hf": 0.0, "Pa": 0.89, "Ba": 0.0}, "threshold_shift_V": -0.151, "largest_force_left_eV_per_angstrom": 0.103, "dopants": {"Ba": {"effective_coordination_number": 5.18, "oxygen_bond_angstrom": 2.706, "share_of_its_oxygens_on_Si": 0.53, "share_of_its_oxygens_on_Hf": 0.37}, "Pa": {"effective_coordination_number": 5.41, "oxygen_bond_angstrom": 2.194, "share_of_its_oxygens_on_Si": 0.33, "share_of_its_oxygens_on_Hf": 0.58}}, "Si_O_Si_bridges": 42, "oxygens_on_one_Si": 12, "O_O_bonds": 0}, "structure_from_the_learned_potentials": {"cell_angstrom": [10.5, 10.5, 30.0], "elements": "O O Si O O O O Si Si O O Si O O O Si O O Si Si Si O O Si O O O Si O O Si Si O O O O O Si Si O O O Si Si O O Si O O Si O O O O O O O O O Si O Si Si O O O O Si Si O O Si Hf O O O Hf Hf O O O Hf O Hf O Hf Hf O O Hf Hf O O O O Hf O O O O Hf Hf O Hf Hf O O O O O O O O O Hf Hf Hf Hf O O O O O Hf O O Hf O O O O Hf O O O Hf Hf O O O Hf O O O O O Pa O Ba Pa O Pa O Ba O Pa O O O O O O O Ba Ba O", "tags": "1000101110101100011011011111001100111011010100010001010111100101000010001122121211112122222221222112121221121122111212221221111111121222112212211111111111111111111111", "positions_angstrom": [[9.822, 3.042, 10.244], [0.514, 7.755, 8.126], [7.578, 5.099, 6.165], [5.448, 2.96, 7.519], [9.851, 0.672, 11.334], [6.96, 9.418, 5.948], [7.782, 4.555, 10.9], [9.033, 3.754, 11.488], [2.651, 0.545, 9.557], [1.35, 4.02, 5.58], [2.938, 10.392, 11.051], [0.034, 3.964, 6.565], [1.322, 1.437, 9.752], [4.8, 9.043, 12.468], [3.249, 5.728, 5.811], [6.077, 6.374, 8.418], [7.47, 6.648, 5.591], [9.934, 6.264, 9.937], [10.238, 1.496, 9.994], [3.808, 7.034, 6.575], [4.024, 3.859, 11.456], [7.192, 1.032, 10.787], [5.039, 7.69, 5.746], [6.917, 2.368, 15.802], [1.206, 6.854, 11.835], [8.176, 10.404, 13.106], [3.317, 2.651, 12.163], [6.468, 5.355, 11.351], [6.71, 7.757, 7.851], [0.316, 5.029, 7.756], [6.659, 10.244, 9.865], [4.084, 9.198, 11.038], [4.504, 6.445, 7.949], [2.979, 3.756, 7.652], [8.558, 2.551, 12.483], [5.086, 9.779, 9.935], [9.979, 4.888, 12.185], [4.164, 3.02, 8.476], [10.152, 6.4, 11.54], [9.283, 7.5, 12.269], [4.05, 3.232, 5.328], [2.0, 6.024, 9.457], [5.555, 2.891, 5.912], [8.344, 1.004, 11.959], [9.461, 0.794, 8.759], [3.743, 1.508, 8.884], [9.966, 0.881, 7.229], [7.348, 9.03, 10.729], [0.534, 10.145, 6.917], [2.902, 4.169, 6.06], [2.411, 9.718, 8.656], [6.02, 6.161, 10.013], [6.595, 4.036, 5.4], [5.486, 4.267, 12.071], [0.008, 2.388, 6.952], [7.345, 9.104, 17.269], [6.646, 6.414, 12.553], [3.187, 5.244, 11.655], [3.427, 7.777, 10.7], [0.559, 6.25, 8.767], [9.084, 4.483, 5.999], [4.217, 8.566, 13.995], [1.488, 8.949, 7.57], [4.388, 3.77, 9.865], [8.576, 0.774, 6.419], [6.12, 1.372, 5.737], [6.996, 5.216, 7.7], [7.029, 0.372, 6.673], [2.513, 6.48, 10.921], [2.605, 8.134, 6.684], [6.599, 0.377, 8.298], [6.583, 7.89, 6.227], [1.802, 2.065, 19.35], [8.291, 9.103, 20.988], [6.551, 5.614, 24.664], [1.632, 0.366, 22.858], [4.414, 3.909, 20.526], [2.743, 9.113, 23.14], [7.304, 0.837, 15.344], [9.409, 3.864, 22.66], [5.548, 5.613, 20.754], [8.475, 7.304, 16.755], [8.279, 2.128, 20.96], [9.687, 3.888, 20.518], [4.109, 2.116, 24.628], [1.791, 9.171, 19.431], [0.157, 0.362, 24.245], [4.162, 0.367, 22.664], [9.358, 2.116, 24.62], [2.746, 2.116, 23.149], [7.993, 5.613, 23.136], [9.356, 5.618, 24.616], [6.553, 9.109, 24.665], [2.978, 2.057, 21.009], [1.3, 2.114, 24.672], [5.408, 0.36, 24.249], [4.16, 3.863, 22.665], [10.204, 1.639, 16.272], [0.597, 0.346, 18.935], [6.879, 3.861, 22.857], [4.435, 7.356, 20.535], [5.406, 7.361, 24.242], [5.691, 8.568, 14.701], [5.407, 3.862, 24.25], [7.995, 2.113, 23.142], [0.338, 5.558, 20.479], [0.321, 9.136, 20.863], [1.63, 3.864, 22.859], [8.31, 5.633, 20.959], [3.044, 5.645, 20.893], [9.407, 7.362, 22.653], [6.879, 0.362, 22.855], [3.065, 3.702, 19.006], [0.608, 7.575, 18.926], [7.006, 2.182, 19.339], [0.154, 3.864, 24.248], [7.007, 9.095, 19.375], [2.743, 5.615, 23.142], [1.299, 5.616, 24.666], [9.411, 0.367, 22.657], [3.158, 7.637, 18.971], [4.157, 7.361, 22.658], [6.552, 2.11, 24.669], [4.448, 0.391, 20.546], [0.457, 4.066, 15.153], [0.322, 2.153, 20.748], [9.726, 0.366, 20.57], [5.515, 9.154, 20.818], [7.854, 3.58, 15.249], [2.998, 9.184, 21.035], [3.116, 0.382, 18.943], [0.154, 7.363, 24.24], [8.429, 0.323, 19.037], [1.626, 7.364, 22.848], [4.109, 9.112, 24.615], [7.993, 9.112, 23.134], [6.996, 5.614, 19.219], [5.868, 3.864, 19.011], [6.877, 7.363, 22.847], [1.301, 9.11, 24.665], [9.729, 7.352, 20.52], [9.358, 9.114, 24.61], [4.108, 5.616, 24.62], [5.509, 2.129, 20.797], [7.145, 5.85, 17.168], [3.584, 7.1, 14.062], [7.413, 8.381, 12.964], [9.978, 5.935, 16.886], [5.501, 5.375, 15.074], [8.902, 0.112, 16.734], [5.886, 7.402, 19.065], [9.668, 3.793, 16.577], [3.235, 9.758, 14.509], [1.895, 1.211, 13.403], [8.432, 7.404, 18.987], [1.828, 5.681, 18.722], [5.894, 0.387, 18.99], [8.428, 3.942, 18.983], [5.354, 2.625, 15.746], [2.511, 5.747, 16.924], [0.522, 3.591, 18.565], [7.561, 2.151, 17.347], [8.159, 7.498, 14.792], [4.928, 10.493, 16.459], [1.162, 6.636, 14.776], [9.942, 8.885, 16.456]]}, "structure_after_r2SCAN": {"cell_angstrom": [10.5, 10.5, 30.0], "elements": "O O Si O O O O Si Si O O Si O O O Si O O Si Si Si O O Si O O O Si O O Si Si O O O O O Si Si O O O Si Si O O Si O O Si O O O O O O O O O Si O Si Si O O O O Si Si O O Si Hf O O O Hf Hf O O O Hf O Hf O Hf Hf O O Hf Hf O O O O Hf O O O O Hf Hf O Hf Hf O O O O O O O O O Hf Hf Hf Hf O O O O O Hf O O Hf O O O O Hf O O O Hf Hf O O O Hf O O O O O Pa O Ba Pa O Pa O Ba O Pa O O O O O O O Ba Ba O", "tags": "1000101110101100011011011111001100111011010100010001010111100101000010001122121211112122222221222112121221121122111212221221111111121222112212211111111111111111111111", "positions_angstrom": [[9.78, 3.077, 10.177], [0.514, 7.755, 8.126], [7.578, 5.099, 6.165], [5.448, 2.96, 7.519], [9.719, 0.765, 11.367], [6.96, 9.418, 5.948], [7.878, 4.812, 10.913], [9.058, 3.87, 11.422], [2.645, 0.545, 9.552], [1.35, 4.02, 5.58], [2.988, 10.389, 11.031], [0.034, 3.964, 6.565], [1.296, 1.401, 9.861], [4.973, 9.25, 12.405], [3.249, 5.728, 5.811], [6.077, 6.374, 8.418], [7.47, 6.648, 5.591], [9.964, 6.298, 9.949], [10.19, 1.519, 10.006], [3.808, 7.034, 6.575], [4.142, 3.937, 11.429], [7.086, 1.179, 10.726], [5.039, 7.69, 5.746], [7.058, 3.38, 15.566], [1.266, 6.949, 11.809], [7.874, 10.666, 13.11], [3.495, 2.682, 12.117], [6.522, 5.536, 11.389], [6.71, 7.757, 7.851], [0.316, 5.029, 7.756], [6.672, 10.32, 9.85], [4.165, 9.224, 11.013], [4.504, 6.445, 7.949], [2.979, 3.756, 7.652], [8.472, 2.725, 12.415], [5.137, 9.75, 9.872], [10.137, 4.87, 12.108], [4.164, 3.02, 8.476], [10.232, 6.416, 11.551], [9.328, 7.498, 12.277], [4.05, 3.232, 5.328], [2.019, 6.074, 9.448], [5.555, 2.891, 5.912], [8.195, 1.189, 11.933], [9.461, 0.794, 8.759], [3.743, 1.508, 8.884], [9.966, 0.881, 7.229], [7.478, 9.188, 10.704], [0.534, 10.145, 6.917], [2.902, 4.169, 6.06], [2.411, 9.718, 8.656], [6.026, 6.256, 10.018], [6.595, 4.036, 5.4], [5.582, 4.388, 12.025], [0.008, 2.388, 6.952], [7.644, 10.343, 17.093], [6.65, 6.652, 12.552], [3.22, 5.265, 11.636], [3.526, 7.79, 10.746], [0.559, 6.25, 8.767], [9.084, 4.483, 5.999], [4.376, 8.92, 13.947], [1.488, 8.949, 7.57], [4.436, 3.81, 9.828], [8.576, 0.774, 6.419], [6.12, 1.372, 5.737], [6.996, 5.216, 7.7], [7.029, 0.372, 6.673], [2.565, 6.513, 10.91], [2.605, 8.134, 6.684], [6.599, 0.377, 8.298], [6.583, 7.89, 6.227], [1.898, 3.37, 19.14], [8.42, 10.4, 20.791], [6.687, 6.915, 24.46], [1.768, 1.667, 22.654], [4.502, 5.196, 20.298], [2.879, 10.414, 22.936], [7.712, 1.938, 15.163], [9.544, 5.165, 22.456], [5.668, 6.898, 20.553], [8.791, 8.585, 16.682], [8.395, 3.416, 20.763], [9.831, 5.158, 20.324], [4.244, 3.417, 24.425], [1.899, 10.474, 19.241], [0.292, 1.663, 24.042], [4.298, 1.667, 22.46], [9.493, 3.416, 24.416], [2.882, 3.416, 22.945], [8.129, 6.914, 22.933], [9.492, 6.919, 24.412], [6.688, 10.41, 24.461], [3.102, 3.363, 20.792], [1.436, 3.415, 24.469], [5.543, 1.661, 24.046], [4.295, 5.164, 22.461], [10.307, 3.074, 16.292], [0.626, 1.618, 18.684], [7.014, 5.162, 22.654], [4.53, 8.633, 20.307], [5.542, 8.662, 24.039], [5.832, 8.846, 14.686], [5.542, 5.163, 24.046], [8.13, 3.414, 22.938], [0.437, 6.878, 20.297], [0.464, 10.47, 20.708], [1.765, 5.165, 22.655], [8.431, 6.898, 20.772], [3.165, 6.93, 20.658], [9.542, 8.663, 22.449], [7.015, 1.663, 22.651], [3.151, 4.975, 18.784], [0.684, 8.921, 18.773], [7.093, 3.438, 19.137], [0.29, 5.164, 24.044], [7.121, 10.367, 19.193], [2.879, 6.916, 22.939], [1.434, 6.917, 24.463], [9.546, 1.668, 22.454], [3.222, 8.916, 18.768], [4.293, 8.662, 22.455], [6.687, 3.411, 24.465], [4.549, 1.664, 20.32], [0.048, 5.51, 14.998], [0.458, 3.413, 20.581], [9.836, 1.666, 20.394], [5.64, 10.416, 20.602], [7.745, 4.746, 15.046], [3.139, 10.475, 20.828], [3.17, 1.672, 18.765], [0.29, 8.664, 24.036], [8.494, 1.623, 18.887], [1.761, 8.665, 22.644], [4.245, 10.412, 24.411], [8.129, 10.413, 22.931], [7.144, 6.895, 19.092], [5.958, 5.164, 18.756], [7.013, 8.664, 22.644], [1.436, 10.411, 24.461], [9.871, 8.669, 20.36], [9.494, 10.415, 24.406], [4.243, 6.917, 24.416], [5.62, 3.413, 20.559], [7.58, 6.94, 17.027], [3.622, 7.521, 13.975], [7.528, 8.561, 12.908], [10.301, 7.215, 17.008], [5.231, 6.119, 15.551], [9.214, 1.44, 16.718], [5.99, 8.663, 18.801], [9.436, 5.205, 16.509], [3.447, 10.177, 14.4], [1.898, 1.309, 13.088], [8.523, 8.662, 18.864], [1.844, 6.965, 18.504], [5.975, 1.626, 18.753], [8.499, 5.164, 18.829], [5.471, 3.361, 15.586], [2.678, 6.928, 16.765], [0.577, 4.922, 18.494], [7.699, 3.37, 17.137], [8.588, 8.304, 14.72], [5.283, 11.265, 16.074], [1.164, 7.747, 14.635], [10.16, 10.16, 16.208]]}, "run_times": ["melt and quench of 2 cells with the learned potential PET-MAD, 64 runs (166 atoms): 2,533 to 7,048 s each on 4 vCPUs (AMD EPYC, Intel Xeon).", "r²SCAN relaxation, 128 runs (166 atoms): 292 to 1,799 s each on 16 vCPUs (AMD EPYC, Intel Xeon).", "HSE06 single point, 4 runs (166 atoms): 450 to 884 s each on 16 vCPUs (AMD EPYC, Intel Xeon)."]}